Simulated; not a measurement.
{"material": "amorphous SiO₂/largely crystalline HfO₂ with an oxide layer of 75% Pb and 25% Sc", "family": "dipole layers between amorphous silica and largely crystalline hafnia", "design": {"dopant": "Sc", "codopant": "Pb", "share": 75}, "added_cations_1e14_per_cm2": {"Pb": 5.44, "Sc": 1.81}, "method": "Learned potentials made this structure. NEP89 quenched the two films, and PET-MAD relaxed them, and then, with every mass set to 25 u, melted the middle of the stack at 5000 K, held it at 3200 K for 4.5 ps, cooled it to 1400 K in 9 ps and then to 100 K, and relaxed it. r²SCAN at 500 eV (PAW, Γ point, dipole correction) then relaxed it for up to 12 steps, towards 0.12 eV/Å. Atoms tagged 0 stayed where the potentials put them, and those tagged 2 moved as one body. The undoped stacks' and crystalline oxides' values were calculated beforehand in the DFT code, with the same PAW files. A threshold shift is the vacuum step of a blank, which is the same stack with a layer of HfO₂, less this stack's.", "check_against_measurements": "This method missed its check: for six elements, differences between mean shifts were 0.32 V off, where 0.25 was allowed and predicting no change gives 0.44. That supports a large change's direction, and not its size. The other quantities are unchecked. No measured shift was compared for Pb. Measured with Sc alone, in other stacks: −0.05 V for a whole film of its oxide, with fixed charge taken out (Adachi et al., ECS Transactions 11(4), 157, 2007).", "limits": "There is no silicon channel, gate metal or fixed charge, and the layer was put at the interface by hand. The potentials have no explicit long-range electrostatics. PET-MAD's energies favour large dipoles more than r²SCAN's do, so it probably exaggerates differences between layers. The slab's free faces can set its gap. The melt's height is fixed by an assumed volume for each oxide, which the added thickness mostly repeats.", "note": "This is one small glass. Its step scatters from glass to glass by 0.6 to 1.2 V, depending on the layer, so only the mean of many is a prediction. A state's shares are as the DFT code divides it among the atoms, and another division would give other shares.", "zero_of_the_shifts": "The blank only adds HfO₂ to HfO₂, which should shift nothing, yet its vacuum step lies 0.26 ± 0.05 V from that of the stack with no layer, for an unknown cause. So the zero of these shifts is unsure by about that much, and those from the blank were mostly more negative than the measured ones.", "threshold_shift_of_all_cells_V": {"mean": -0.781, "standard_error": 0.069, "cells": 127, "mean_from_the_stack_with_no_layer": -0.507}, "r2SCAN": {"vacuum_step_hafnia_less_silica_eV": -1.69, "slab_gap_eV": 3.515, "highest_filled_state_shares": {"Si": 0.03, "O": 0.75, "Hf": 0.0, "Pb": 0.21, "Sc": 0.0}, "lowest_empty_state_shares": {"Si": 0.0, "O": 0.38, "Hf": 0.07, "Pb": 0.53, "Sc": 0.02}, "threshold_shift_V": 0.294, "largest_force_left_eV_per_angstrom": 0.108, "dopants": {"Pb": {"effective_coordination_number": 3.26, "oxygen_bond_angstrom": 2.334, "share_of_its_oxygens_on_Si": 0.26, "share_of_its_oxygens_on_Hf": 0.68}, "Sc": {"effective_coordination_number": 4.69, "oxygen_bond_angstrom": 2.038, "share_of_its_oxygens_on_Si": 0.38, "share_of_its_oxygens_on_Hf": 0.5}}, "Si_O_Si_bridges": 45, "oxygens_on_one_Si": 6, "O_O_bonds": 0}, "structure_from_the_learned_potentials": {"cell_angstrom": [10.5, 10.5, 29.0], "elements": "Si O O Si O O O O O O O O O O Si O O O O Si O Si O Si O O O Si O O Si O Si Si O O O O O Si O O Si Si Si Si Si O O O O O O Si Si O O O Si Si Si Si O O O O O O Si Si O O O O Hf O O Hf Hf O O Hf O O O O O Hf Hf O O Hf Hf O O Hf O O O O O Hf O O O Hf Hf Hf O O Hf O O O Hf O O O O O O O O Hf O Hf Hf Hf Hf O O O O O O O O Hf Hf Hf Hf O O O Pb O O O Sc Pb O Pb Pb Sc O O O O Pb O Pb", "tags": "10011111001101001000000010101101100110010001010000011001001111001111100122122122222111111222112121112121222112121222112211221121211122121222111111111111111111111", "positions_angstrom": [[5.579, 5.484, 9.728], [6.033, 1.217, 6.119], [3.886, 8.082, 8.435], [3.924, 4.436, 12.167], [0.656, 9.157, 11.634], [0.628, 6.494, 11.696], [8.93, 7.142, 10.441], [6.751, 4.434, 10.134], [4.447, 2.524, 7.846], [1.002, 2.716, 5.082], [2.76, 3.299, 12.044], [7.837, 2.281, 11.129], [8.086, 0.843, 7.805], [1.632, 7.861, 9.652], [3.244, 1.565, 8.375], [6.092, 9.52, 7.651], [3.106, 5.501, 13.116], [9.304, 9.105, 7.854], [6.905, 5.936, 5.848], [1.547, 9.244, 5.686], [5.449, 5.414, 8.098], [9.769, 4.477, 8.315], [0.288, 3.91, 7.215], [2.596, 6.413, 5.809], [6.552, 0.317, 12.153], [10.462, 9.365, 5.407], [7.904, 10.188, 10.066], [6.982, 0.121, 6.821], [5.193, 3.917, 13.002], [4.293, 4.99, 10.658], [2.14, 1.703, 5.697], [9.056, 4.666, 11.424], [3.547, 7.028, 13.372], [4.805, 9.402, 8.622], [7.857, 9.764, 5.753], [8.93, 3.349, 9.1], [1.285, 1.164, 11.752], [8.753, 5.523, 7.625], [1.642, 5.239, 5.211], [2.684, 1.876, 11.349], [5.622, 3.816, 5.946], [9.032, 7.354, 5.79], [8.516, 5.862, 6.061], [7.874, 0.709, 11.358], [4.952, 2.414, 6.295], [0.166, 0.138, 11.227], [9.152, 8.893, 6.219], [4.192, 6.049, 5.79], [2.104, 0.169, 5.145], [2.278, 7.878, 5.104], [9.487, 4.816, 5.2], [2.662, 2.039, 9.76], [10.3, 0.326, 9.634], [5.515, 5.344, 6.462], [2.284, 7.912, 8.186], [5.099, 9.651, 10.264], [2.138, 6.531, 7.364], [2.01, 1.713, 7.333], [8.952, 10.368, 8.809], [1.486, 7.799, 11.258], [9.905, 5.932, 10.758], [8.122, 3.709, 10.471], [3.814, 0.082, 8.213], [1.738, 9.137, 7.29], [0.108, 5.296, 9.433], [9.298, 0.391, 12.115], [5.956, 6.983, 10.09], [3.992, 1.04, 11.736], [5.026, 10.307, 11.785], [0.465, 4.179, 5.625], [3.65, 2.209, 5.348], [4.685, 9.496, 13.116], [7.335, 10.145, 23.851], [2.087, 3.134, 23.869], [7.793, 8.298, 19.874], [2.087, 10.138, 23.857], [4.53, 6.631, 23.918], [2.224, 8.527, 19.769], [5.96, 3.134, 22.377], [9.774, 3.138, 23.915], [7.334, 3.141, 23.845], [0.714, 10.139, 22.385], [9.776, 6.641, 23.908], [8.773, 10.166, 19.854], [5.178, 6.966, 13.582], [4.293, 9.894, 16.431], [0.978, 3.099, 20.308], [4.962, 3.334, 18.448], [7.766, 4.877, 19.763], [2.087, 6.641, 23.867], [4.531, 3.128, 23.913], [0.716, 3.14, 22.394], [2.278, 4.766, 19.725], [1.228, 8.831, 18.023], [10.1, 4.888, 22.099], [4.958, 10.15, 18.528], [2.123, 8.386, 21.905], [0.949, 10.117, 20.235], [6.402, 4.896, 18.222], [3.501, 3.12, 19.936], [7.371, 8.388, 21.9], [7.804, 8.324, 16.534], [10.098, 8.39, 22.093], [3.908, 5.247, 18.585], [2.126, 4.891, 21.912], [8.629, 8.389, 23.482], [3.379, 1.381, 23.49], [7.569, 1.387, 19.767], [6.153, 6.751, 20.137], [7.373, 4.896, 21.896], [2.369, 1.395, 19.763], [4.53, 10.131, 23.915], [8.733, 6.566, 20.133], [9.776, 10.139, 23.908], [8.626, 1.389, 23.479], [7.37, 1.389, 21.893], [6.328, 1.222, 18.082], [6.492, 8.612, 18.279], [10.099, 1.392, 22.095], [4.843, 1.382, 22.094], [3.771, 1.429, 18.15], [8.782, 3.103, 20.138], [4.848, 4.885, 22.102], [3.379, 8.381, 23.491], [6.229, 3.073, 20.124], [5.333, 6.695, 18.252], [8.626, 4.888, 23.482], [10.132, 10.202, 18.317], [5.961, 10.134, 22.383], [4.871, 3.286, 16.411], [6.192, 10.236, 20.247], [3.812, 8.123, 18.44], [2.123, 1.393, 21.905], [4.847, 8.382, 22.1], [1.264, 4.312, 18.095], [7.336, 6.64, 23.861], [9.075, 8.248, 18.206], [0.717, 6.639, 22.39], [5.966, 6.635, 22.388], [3.382, 4.882, 23.495], [10.222, 3.078, 18.68], [9.139, 7.292, 15.568], [9.155, 10.079, 16.457], [8.939, 1.552, 18.106], [10.196, 9.258, 14.465], [6.898, 9.619, 15.31], [0.965, 1.36, 18.284], [2.854, 7.83, 12.11], [2.555, 8.823, 16.409], [7.604, 1.238, 16.1], [9.107, 4.69, 18.138], [10.426, 6.397, 17.427], [3.34, 1.648, 15.884], [5.198, 8.676, 14.832], [3.108, 7.675, 14.833], [1.474, 6.645, 20.094], [1.427, 10.04, 15.52], [6.005, 7.14, 16.332], [5.996, 4.846, 14.797], [3.504, 10.173, 19.953], [7.213, 7.789, 11.573]]}, "structure_after_r2SCAN": {"cell_angstrom": [10.5, 10.5, 29.0], "elements": "Si O O Si O O O O O O O O O O Si O O O O Si O Si O Si O O O Si O O Si O Si Si O O O O O Si O O Si Si Si Si Si O O O O O O Si Si O O O Si Si Si Si O O O O O O Si Si O O O O Hf O O Hf Hf O O Hf O O O O O Hf Hf O O Hf Hf O O Hf O O O O O Hf O O O Hf Hf Hf O O Hf O O O Hf O O O O O O O O Hf O Hf Hf Hf Hf O O O O O O O O Hf Hf Hf Hf O O O Pb O O O Sc Pb O Pb Pb Sc O O O O Pb O Pb", "tags": "10011111001101001000000010101101100110010001010000011001001111001111100122122122222111111222112121112121222112121222112211221121211122121222111111111111111111111", "positions_angstrom": [[5.54, 5.389, 9.728], [6.033, 1.217, 6.119], [3.886, 8.082, 8.435], [3.884, 4.324, 12.102], [0.656, 9.117, 11.569], [0.583, 6.469, 11.704], [8.885, 7.106, 10.432], [6.702, 4.317, 10.113], [4.447, 2.524, 7.846], [1.002, 2.716, 5.082], [2.69, 3.217, 12.056], [7.908, 2.244, 11.142], [8.086, 0.843, 7.805], [1.588, 7.815, 9.619], [3.244, 1.565, 8.375], [6.092, 9.52, 7.651], [3.1, 5.423, 13.028], [9.304, 9.105, 7.854], [6.905, 5.936, 5.848], [1.547, 9.244, 5.686], [5.449, 5.414, 8.098], [9.769, 4.477, 8.315], [0.288, 3.91, 7.215], [2.596, 6.413, 5.809], [6.5, 0.365, 12.116], [10.462, 9.365, 5.407], [7.879, 10.165, 10.042], [6.982, 0.121, 6.821], [5.156, 3.769, 12.898], [4.227, 4.837, 10.576], [2.14, 1.703, 5.697], [9.013, 4.64, 11.408], [3.588, 6.936, 13.24], [4.805, 9.402, 8.622], [7.857, 9.764, 5.753], [8.924, 3.333, 9.073], [1.214, 1.124, 11.751], [8.753, 5.523, 7.625], [1.642, 5.239, 5.211], [2.618, 1.808, 11.344], [5.622, 3.816, 5.946], [9.032, 7.354, 5.79], [8.516, 5.862, 6.061], [7.854, 0.67, 11.339], [4.952, 2.414, 6.295], [0.126, 0.09, 11.196], [9.152, 8.893, 6.219], [4.192, 6.049, 5.79], [2.104, 0.169, 5.145], [2.278, 7.878, 5.104], [9.487, 4.816, 5.2], [2.635, 1.992, 9.763], [10.274, 0.334, 9.62], [5.515, 5.344, 6.462], [2.284, 7.912, 8.186], [5.129, 9.626, 10.237], [2.138, 6.531, 7.364], [2.01, 1.713, 7.333], [8.934, 10.36, 8.798], [1.461, 7.738, 11.216], [9.866, 5.908, 10.758], [8.112, 3.669, 10.442], [3.814, 0.082, 8.213], [1.738, 9.137, 7.29], [0.097, 5.277, 9.448], [9.259, 0.281, 12.105], [5.879, 6.866, 10.194], [3.906, 0.948, 11.737], [5.008, 10.281, 11.738], [0.465, 4.179, 5.625], [3.65, 2.209, 5.348], [4.698, 9.377, 12.999], [7.422, 10.128, 23.531], [2.174, 3.117, 23.548], [7.893, 8.272, 19.571], [2.175, 10.121, 23.536], [4.618, 6.614, 23.597], [2.295, 8.506, 19.456], [6.047, 3.117, 22.057], [9.862, 3.121, 23.594], [7.422, 3.124, 23.524], [0.802, 10.122, 22.064], [9.864, 6.624, 23.588], [8.849, 10.152, 19.557], [5.217, 6.845, 13.392], [4.395, 9.862, 16.168], [1.048, 3.087, 19.982], [5.03, 3.328, 18.156], [7.859, 4.855, 19.444], [2.174, 6.624, 23.547], [4.618, 3.112, 23.592], [0.804, 3.123, 22.073], [2.341, 4.748, 19.395], [1.306, 8.835, 17.726], [10.187, 4.872, 21.779], [5.05, 10.132, 18.233], [2.21, 8.369, 21.584], [1.021, 10.104, 19.922], [6.483, 4.87, 17.918], [3.571, 3.11, 19.628], [7.459, 8.371, 21.579], [7.91, 8.276, 16.275], [10.185, 8.373, 21.773], [3.983, 5.228, 18.283], [2.214, 4.874, 21.591], [8.717, 8.372, 23.161], [3.466, 1.364, 23.17], [7.652, 1.368, 19.443], [6.244, 6.724, 19.837], [7.46, 4.879, 21.575], [2.45, 1.381, 19.441], [4.617, 10.114, 23.595], [8.82, 6.537, 19.824], [9.863, 10.122, 23.587], [8.713, 1.372, 23.158], [7.457, 1.372, 21.573], [6.429, 1.161, 17.751], [6.58, 8.575, 17.992], [10.186, 1.375, 21.774], [4.931, 1.365, 21.773], [3.87, 1.417, 17.853], [8.87, 3.081, 19.818], [4.936, 4.868, 21.782], [3.466, 8.364, 23.17], [6.308, 3.04, 19.807], [5.411, 6.663, 17.969], [8.714, 4.872, 23.162], [10.214, 10.189, 18.034], [6.048, 10.118, 22.062], [4.953, 3.265, 16.122], [6.269, 10.23, 19.939], [3.885, 8.082, 18.156], [2.21, 1.376, 21.585], [4.934, 8.366, 21.779], [1.358, 4.268, 17.761], [7.424, 6.623, 23.541], [9.19, 8.221, 17.923], [0.805, 6.622, 22.07], [6.053, 6.618, 22.067], [3.469, 4.865, 23.175], [10.298, 3.056, 18.344], [9.173, 7.18, 15.306], [9.239, 10.03, 16.168], [9.022, 1.524, 17.788], [10.317, 9.178, 14.236], [6.984, 9.55, 15.041], [1.057, 1.335, 17.957], [2.852, 7.754, 12.018], [2.643, 8.819, 16.167], [7.688, 1.177, 15.751], [9.195, 4.678, 17.815], [10.532, 6.353, 17.071], [3.41, 1.6, 15.572], [5.287, 8.555, 14.671], [3.193, 7.575, 14.704], [1.551, 6.624, 19.778], [1.569, 10.047, 15.222], [6.116, 7.075, 16.072], [6.119, 4.712, 14.599], [3.573, 10.155, 19.631], [7.173, 7.758, 11.575]]}, "run_times": ["melt and quench of 2 cells with the learned potential PET-MAD, 64 runs (161 atoms): 2,574 to 8,389 s each on 4 vCPUs (AMD EPYC, Intel Xeon).", "r²SCAN relaxation, 128 runs (161 atoms): 114 to 1,259 s each on 16 vCPUs (AMD EPYC, Intel Xeon).", "HSE06 single point, 4 runs (161 atoms): 429 to 962 s each on 16 vCPUs (AMD EPYC, Intel Xeon)."]}